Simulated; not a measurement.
{"formula": "CsCu3Sc2S5", "space_group": "Cmcm", "property": "electric field gradients and quadrupole couplings", "method": {"name": "r²SCAN", "program": "dft", "known_error": "In our tests on 74 crystals, 83 quadrupole couplings of various elements lay typically 10% from the measured ones, and within 25% four times in five, though small ones can be far off."}, "notes": ["The gradients are for atoms at rest. Vzz is the tensor's principal value of largest size. A coupling is the size of eQVzz/h, for the isotope's tabulated quadrupole moment Q (Stone, IAEA, INDC(NDS)-0833, 2021). A site's number counts its element's sites in the structure's order.", "The remaining notes are on the crystal's structure and ground state.", "r²SCAN puts Cu's and Ag's filled d levels too high, so such a compound's gap is typically 0.6 to 1.1 eV too narrow, and can close."], "values": {"sites": {"Cs": {"Vzz_1e21_V_per_m2": 10.5, "asymmetry": 0.37, "isotope": "133Cs", "quadrupole_coupling_size_MHz": 0.87, "highest_NQR_line_MHz": 0.184}, "Cu1": {"Vzz_1e21_V_per_m2": -6.73, "asymmetry": 0.37, "Vzz_axis": "along a", "isotope": "63Cu", "quadrupole_coupling_size_MHz": 35.8, "highest_NQR_line_MHz": 18.3}, "Cu2": {"Vzz_1e21_V_per_m2": 1.1, "asymmetry": 0.11, "Vzz_axis": "at 69° to its shortest bond (to S)", "isotope": "63Cu", "quadrupole_coupling_size_MHz": 5.85, "highest_NQR_line_MHz": 2.93}, "Sc": {"Vzz_1e21_V_per_m2": -1.57, "asymmetry": 0.44, "isotope": "45Sc", "quadrupole_coupling_size_MHz": 8.36, "highest_NQR_line_MHz": 1.76}, "S1": {"Vzz_1e21_V_per_m2": 3.08, "asymmetry": 0.09, "isotope": "33S", "quadrupole_coupling_size_MHz": 5.17, "highest_NQR_line_MHz": 2.59}, "S2": {"Vzz_1e21_V_per_m2": -5.31, "asymmetry": 0.73, "isotope": "33S", "quadrupole_coupling_size_MHz": 8.91, "highest_NQR_line_MHz": 4.83}, "S3": {"Vzz_1e21_V_per_m2": 7.33, "asymmetry": 0.38, "isotope": "33S", "quadrupole_coupling_size_MHz": 12.3, "highest_NQR_line_MHz": 6.29}}}, "structure": {"cell": {"a": 3.819, "b": 13.862, "c": 16.023}, "sites": [["Cs", "4c", 0, 0.0646, 0.25], ["Cu", "4c", 0, 0.3502, 0.25], ["Cu", "8f", 0, 0.418, 0.5392], ["Sc", "8f", 0, 0.1933, 0.5933], ["S", "4c", 0, 0.766, 0.25], ["S", "8f", 0, 0.1747, 0.0661], ["S", "8f", 0, 0.4322, 0.11]], "relaxed_in": "r²SCAN", "starting_structure": "a guess, made by putting other elements into another crystal's structure, and relaxing or resizing it with learned potentials"}, "ground_state": {"method": "r²SCAN", "program": "dft", "energy_above_hull_meV_per_atom": 3, "magnetic_order": "none"}, "notes_on_the_results": {"notes": ["By Löwdin's projections, Cu1's d orbitals hold 9.77 electrons, and dxy + dx²−y² − (dxz + dyz)/2 − dz² is +0.01, with z along the axis of Vzz; Cu2's d orbitals hold 9.79 electrons, and dxy + dx²−y² − (dxz + dyz)/2 − dz² is +0.01, with z along the axis of Vzz. These counts move charge from anions to cations, so they compare only between sites with like neighbours, and to about 0.03 electron. A positive imbalance makes Vzz more positive, but uneven p orbitals, which aren't counted, often outweigh it."]}, "run_times": {"this_property": ["r²SCAN single point with electric field gradients (22 atoms, 120 k-points): 26 s on 16 vCPUs (Intel Xeon).", "r²SCAN single point (22 atoms, 120 k-points): 24 s on 16 vCPUs (Intel Xeon).", "Together these used 13 vCPU-minutes."]}}